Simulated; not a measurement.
{"formula": "Rb3TiCl6", "space_group": "P-1", "property": "refractive index and optical absorption", "method": {"name": "r²SCAN+U+rVV10 by independent particles, moved to HSE06's gap, without excitons, local fields, phonons or spin–orbit coupling", "program": "dft", "known_error": "We have no test on magnets, and in our tests on 54 other crystals with direct gaps over 1.2 eV, it missed the refractive index measured below the gap by 3% on average."}, "notes": ["In a magnet one shift for all transitions is crude, and those within an ion's own shell, which colour many such crystals, are missing.", "The onsets share the error of HSE06's gap. In our tests on 44 magnetic insulators of 3d metals, HSE06 missed the measured gap, mostly an edge of absorption, by 0.7 eV on average, and was usually too wide.", "Coordinates of k are in the reciprocal axes of the conventional cell.", "The remaining notes are on the crystal's structure and ground state.", "In our tests on five chlorides and bromides, the gap in r²SCAN with a U was up to 1.5 eV too narrow.", "r²SCAN+U+rVV10 can choose the wrong magnetic order, or give one to a crystal that really has none.", "A U can give moments to a compound with one d electron that really has none, as it does the metal SrVO₃, and VO₂, whose ions really pair.", "With a U, an order of the d orbitals can distort a crystal far more than it really does."], "caution": "The crystal's structure or ground state is in some doubt; see the notes after the results.", "structure": {"cell": {"a": 7.049, "b": 7.26, "c": 7.861, "alpha": 92.9, "beta": 116.49, "gamma": 116.16}, "sites": [["Rb", "1a", 0, 0, 0], ["Rb", "2i", 0.4659, 0.2279, 0.7315], ["Ti", "1g", 0, 0.5, 0.5], ["Cl", "2i", 0.0751, 0.7904, 0.3443], ["Cl", "2i", 0.1635, 0.3643, 0.3526], ["Cl", "2i", 0.4165, 0.733, 0.8028]], "relaxed_in": "r²SCAN+U+rVV10 (U = 1.4 eV on Ti)", "starting_structure": "a calculated one from the Alexandria database"}, "values": {"refractive_index_at_long_wavelengths": 1.66, "electronic_permittivity": 2.75, "refractive_index_at_589_nm": 1.69, "refractive_index_at_589_nm_by_polarisation": {"at 41° from b": 1.67, "at 51° from c": 1.68, "at 28° from a": 1.71}, "birefringence_at_long_wavelengths": 0.026, "birefringence_at_589_nm": 0.032, "abbe_number": 32, "onset_of_direct_absorption_at_1_per_μm_eV": 4.66, "onset_above_band_gap_eV": 1.83, "onset_of_direct_absorption_at_10_per_μm_eV": 4.94, "direct_absorption_at_589_nm_per_μm": 0, "efficiency_of_an_ideal_solar_cell_0.5_μm_thick_by_direct_absorption_percent": 0.3}, "ground_state": {"method": "r²SCAN+U+rVV10", "program": "dft", "energy_above_hull_meV_per_atom": 12, "magnetic_order": "ferromagnetic", "kind_of_order_is_decided_in_this_method": false}, "notes_on_the_results": {"notes": ["Every transition is moved up by 0.99 eV, which makes the least direct gap 2.83 eV, as in HSE06. That is also its band gap.", "The transition across r²SCAN+U+rVV10's least direct gap, at the zone-boundary point k = (0, 0.5, −0.5), is forbidden or nearly so: its Kane energy 2|p|²/m is under 0.01 eV. The first transition at that point whose mean Kane energy is 1 eV or more lies 2.50 eV higher.", "Direct absorption that is under 1 per μm, but can still matter in a thick piece, begins at the least direct gap of 2.83 eV.", "Some polarisation reaches 1 per μm at 4.65 eV, and at 4.79 eV all of them do, a spread of 0.13 eV. The first polarisation lies at 20° from a and the last at 32° from c, 86° apart.", "Up to 10 eV, the mean ε₂, smoothed by 0.1 eV, has peaks of 1.4 at 5.4 eV, 1.5 at 6.0 eV, 2.3 at 7.0 eV and 2.5 at 8.3 eV.", "Sunlight (AM1.5G) offers 2.8 mA/cm² above the band gap of 2.83 eV, of which a film 500 nm thick on a mirror, with no reflection at its front, absorbs 0.2. With only the radiative loss of a perfect absorber with that gap, a film's efficiency would be 0.3%.", "The remaining notes are on the crystal's structure and ground state.", "The crystal's relaxation moved far from the starting structure.", "The crystal's relaxation began in space group R-3 with 10 atoms in the primitive cell, and didn't keep that symmetry.", "Another structure of this formula, one from Alexandria in space group P2_1/c, lies 5 meV per atom below the crystal.", "The magnetic order is undecided, since the lowest states are too close to rank with confidence. The spins lie 7.0 Å or more apart and hardly couple, so they would be paramagnetic at all but the lowest temperatures.", "The gap depends on the order: in r²SCAN+U+rVV10 and on the same k-points, another state, with opposed spins and no net moment, has a gap that is 0.06 eV wider."]}, "run_times": {"this_property": ["HSE06 single point with band energies (10 atoms, 3×3×3 k-mesh, bands at 8 k-points, spin-polarised): 69 s on 16 vCPUs (Intel Xeon).", "r²SCAN+U+rVV10 single point with independent-particle optics (10 atoms, 144 k-points, 72-point k-mesh for the optics, 100 bands, k·p interpolation between the k-points, spin-polarised): 42 s on 16 vCPUs (Intel Xeon).", "r²SCAN+U+rVV10 single point with independent-particle optics (10 atoms, 144 k-points, 1 k-point for the optics, 25 empty bands, spin-polarised): 97 s on 16 vCPUs (Intel Xeon).", "Together these used 55 vCPU-minutes."]}}